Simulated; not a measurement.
{"formula": "C14H15Cl2NS", "space_group": "P-1", "property": "spin–orbit splittings at the band edges", "method": {"name": "r²SCAN with spin–orbit coupling", "program": "dft", "known_error": "In our tests on 11 semiconductors with no atom heavier than tellurium, r²SCAN's split-off energies were typically 5% under the measured ones (in Carrier and Wei, arXiv:cond-mat/0403409), while its gaps are usually too narrow, and its spin splittings have had only one test against measurement (Sakano et al., arXiv:1205.3005)."}, "notes": ["The bands, and so the gap, were made self-consistent with spin–orbit coupling, with no atom moved.", "The crystal has an inversion, which with time reversal keeps every level twofold, so no band's spins are split.", "Coordinates of k are in the reciprocal axes of the conventional cell.", "The remaining notes are on the crystal's structure and ground state.", "In a crystal of molecules, the gap in r²SCAN+rVV10 was typically 35 to 45% narrower than by G₀W₀ in our tests."], "values": {"r²SCAN_gap_without_the_coupling_eV": 3.59, "r²SCAN_gap_with_the_coupling_eV": 3.59, "valence_top_at": "zone-boundary point k = (0, 0, 0.5)", "conduction_bottom_at": "zone-boundary point k = (0.5, 0.5, 0.5)", "valence_spin_splitting_meV": 0, "valence_spin_splitting_coefficient_α_eV_Å": 0, "conduction_spin_splitting_meV": 0, "conduction_spin_splitting_coefficient_α_eV_Å": 0}, "structure": {"cell": {"a": 7.103, "b": 9.616, "c": 10.624, "alpha": 80.91, "beta": 77.07, "gamma": 74.45}, "sites": [["C", "2i", 0.0241, 0.0515, 0.2824], ["C", "2i", 0.0428, 0.8359, 0.6376], ["C", "2i", 0.0881, 0.1812, 0.4362], ["C", "2i", 0.132, 0.5069, 0.681], ["C", "2i", 0.2139, 0.9605, 0.2733], ["C", "2i", 0.201, 0.3498, 0.7356], ["C", "2i", 0.2237, 0.6091, 0.85], ["C", "2i", 0.241, 0.3434, 0.8687], ["C", "2i", 0.2476, 0.7376, 0.6244], ["C", "2i", 0.2515, 0.461, 0.9224], ["C", "2i", 0.2795, 0.093, 0.4268], ["C", "2i", 0.2995, 0.4257, 0.048], ["C", "2i", 0.3281, 0.2805, 0.0874], ["C", "2i", 0.3423, 0.9833, 0.3449], ["H", "2i", -0.0215, 0.5539, 0.7249], ["H", "2i", 0.0362, 0.2649, 0.5021], ["H", "2i", 0.0735, 0.6768, 0.8776], ["H", "2i", 0.0851, 0.2947, 0.7352], ["H", "2i", 0.1467, 0.5148, 0.576], ["H", "2i", 0.2598, 0.8725, 0.2124], ["H", "2i", 0.2996, 0.7084, 0.525], ["H", "2i", 0.3117, 0.5034, 0.1077], ["H", "2i", 0.3306, 0.6645, 0.8658], ["H", "2i", 0.3365, 0.298, 0.671], ["H", "2i", 0.3527, 0.7876, 0.6501], ["H", "2i", 0.362, 0.2235, 0.1788], ["H", "2i", 0.3784, 0.1103, 0.4838], ["H", "2i", 0.4119, 0.5368, 0.6836], ["H", "2i", 0.4919, 0.9147, 0.3356], ["N", "2i", 0.2601, 0.5952, 0.7082], ["S", "2i", 0.2953, 0.1873, 0.9719], ["Cl", "2i", 0.1317, 0.9805, 0.8094], ["Cl", "2i", 0.3079, 0.5603, 0.3427]], "relaxed_in": "r²SCAN+rVV10", "starting_structure": "a measured one from the Crystallography Open Database"}, "ground_state": {"method": "r²SCAN+rVV10", "program": "dft", "energy_above_hull_meV_per_atom": 169, "magnetic_order": "none"}, "notes_on_the_results": {"notes": ["Without the coupling, neither edge is a threefold level that lies clear of the other bands, so no split-off energy is given.", "The remaining notes are on the crystal's structure and ground state.", "Its volume ends 6% smaller than in the measured structure from which it began. The calculation leaves out thermal and zero-point expansion."]}, "run_times": {"this_property": ["r²SCAN single point, 2 runs (66 atoms): 9 s (18 k-points) and 28 s (72 k-points) on 16 vCPUs (Intel Xeon).", "r²SCAN single point with band energies, 3 runs (66 atoms, 18 k-points): from 19 s (bands at 15 k-points) to 33 s (bands at 44 k-points) on 16 vCPUs (Intel Xeon), summing to 85 s.", "r²SCAN+SOC single point with band energies (66 atoms, 18 k-points, with a search for the band edges over many further k-points): 23 s on 16 vCPUs (AMD EPYC).", "Together these used 39 vCPU-minutes."]}}